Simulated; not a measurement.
{"material": "amorphous SiO₂/largely crystalline HfO₂ with an oxide layer of 75% Sm and 25% Ta", "family": "dipole layers between amorphous silica and largely crystalline hafnia", "design": {"dopant": "Sm", "codopant": "Ta", "share": 25}, "added_cations_1e14_per_cm2": {"Sm": 5.44, "Ta": 1.81}, "method": "Learned potentials made this structure. NEP89 quenched the two films, and PET-MAD relaxed them, and then, with every mass set to 25 u, melted the middle of the stack at 5000 K, held it at 3200 K for 4.5 ps, cooled it to 1400 K in 9 ps and then to 100 K, and relaxed it. r²SCAN in our DFT code at 500 eV (PAW, Γ point, dipole correction) then relaxed it for up to 12 steps, towards 0.12 eV/Å. Atoms tagged 0 stayed where the potentials put them, and those tagged 2 moved as one body. The undoped stacks' and crystalline oxides' values were calculated beforehand in our DFT code, with the same PAW files. A threshold shift is the vacuum step of a blank, which is the same stack with a layer of HfO₂, less this stack's. The learned potential is poor for open 4f shells, so it melted Y in place of Sm, and only the DFT relaxation tells the two apart. There Sm is trivalent, with its 4f electrons held in the core, so their levels are left out of the gap.", "check_against_measurements": "This method missed its check: for six elements, differences between mean shifts were 0.32 V off, where 0.25 was allowed and predicting no change gives 0.44. That supports a large change's direction, and not its size. The other quantities are unchecked. No measured shift was compared for Sm.", "limits": "There is no silicon channel, gate metal or fixed charge, and the layer was put at the interface by hand. The potentials have no explicit long-range electrostatics. PET-MAD's energies favour large dipoles more than r²SCAN's do, so it probably exaggerates differences between layers. The slab's free faces can set its gap. The melt's height is fixed by an assumed volume for each oxide, which the added thickness mostly repeats.", "note": "This is one small glass. Its step scatters from glass to glass by 0.6 to 1.2 V, depending on the layer, so only the mean of many is a prediction. A state's shares are as our DFT code divides it among the atoms, and another division would give other shares.", "caution": "Some of these results are doubtful; see the notes after them.", "zero_of_the_shifts": "The blank only adds HfO₂ to HfO₂, which should shift nothing, yet its vacuum step lies 0.26 ± 0.05 V from that of the stack with no layer, for an unknown cause. So the zero of these shifts is unsure by about that much, and those from the blank were mostly more negative than the measured ones.", "threshold_shift_of_all_cells_V": {"mean": -0.351, "standard_error": 0.07, "cells": 128, "mean_from_the_stack_with_no_layer": -0.087}, "r2SCAN": {"vacuum_step_hafnia_less_silica_eV": -0.149, "slab_gap_eV": 3.211, "highest_filled_state_shares": {"O": 0.95, "Si": 0.0, "Hf": 0.05, "Sm": 0.0, "Ta": 0.0}, "lowest_empty_state_shares": {"O": 0.34, "Si": 0.01, "Hf": 0.05, "Sm": 0.01, "Ta": 0.58}, "threshold_shift_V": -0.878, "largest_force_left_eV_per_angstrom": 0.238, "dopants": {"Sm": {"effective_coordination_number": 5.45, "oxygen_bond_angstrom": 2.351, "share_of_its_oxygens_on_Si": 0.21, "share_of_its_oxygens_on_Hf": 0.76}, "Ta": {"effective_coordination_number": 4.55, "oxygen_bond_angstrom": 1.921, "share_of_its_oxygens_on_Si": 0.1, "share_of_its_oxygens_on_Hf": 0.8}}, "Si_O_Si_bridges": 44, "oxygens_on_one_Si": 8, "O_O_bonds": 0}, "structure_from_the_learned_potentials": {"cell_angstrom": [10.5, 10.5, 30.0], "elements": "O Si O Si O O O O O O Si O Si O O O O Si O Si O O O Si O O Si O O O O Si Si Si O O Si O Si O O O O O O O Si Si Si O Si O Si Si O Si O O O O Si O Si Si O O O O O O Si O O Hf O O O O O O O Hf O O Hf O O Hf Hf Hf Hf O O O O O Hf O O O O O Hf O Hf Hf Hf O Hf O Hf Hf O O O Hf O Hf Hf O O O O Hf O O O O O O Hf O O Hf O O Hf O O Hf Hf O O O O Sm O O Ta Sm O Sm O O O Ta O O Sm O O Sm O Sm O O", "tags": "1000110001011011010110111001100111110001110011100010011110000100000001001121121222111222111222112121122121211221121121122122122221122211211222111111111111111111111111", "positions_angstrom": [[1.629, 3.595, 10.198], [8.499, 0.38, 6.721], [6.005, 5.307, 8.313], [9.253, 5.872, 7.256], [6.191, 1.765, 12.666], [7.004, 3.767, 10.176], [2.183, 1.842, 8.502], [8.112, 10.235, 8.164], [0.698, 2.908, 6.581], [6.04, 9.64, 12.228], [9.8, 2.844, 7.428], [9.377, 8.215, 10.804], [0.999, 2.18, 9.628], [5.594, 0.103, 7.694], [0.871, 3.917, 13.332], [8.339, 0.518, 11.598], [1.512, 9.627, 8.17], [4.939, 8.834, 13.152], [10.091, 1.973, 8.765], [8.212, 7.592, 9.803], [4.342, 4.052, 10.017], [7.318, 10.379, 5.709], [6.267, 0.742, 10.152], [2.975, 4.223, 10.873], [3.961, 9.896, 13.858], [7.854, 5.862, 6.423], [1.434, 7.113, 6.406], [0.018, 9.992, 12.486], [2.753, 8.284, 10.123], [1.994, 0.681, 6.141], [9.397, 4.352, 7.794], [10.234, 8.43, 12.163], [9.855, 0.901, 12.036], [2.247, 3.054, 13.579], [9.375, 7.948, 13.507], [3.934, 7.821, 12.324], [5.011, 2.874, 6.506], [5.503, 6.865, 6.206], [4.252, 7.87, 6.213], [7.657, 6.312, 10.72], [1.177, 7.675, 12.13], [0.499, 1.418, 10.975], [9.069, 6.907, 8.519], [4.816, 9.271, 5.498], [7.001, 8.677, 9.503], [2.733, 5.791, 11.17], [7.59, 4.782, 11.305], [2.5, 8.381, 8.562], [2.096, 2.129, 6.897], [8.59, 2.023, 6.698], [2.646, 7.386, 11.47], [5.71, 4.23, 5.925], [5.738, 3.947, 9.189], [9.748, 3.695, 13.227], [9.063, 4.294, 11.85], [6.697, 0.563, 11.748], [2.165, 2.852, 19.11], [1.685, 7.072, 8.026], [0.053, 6.23, 6.288], [9.991, 10.393, 6.415], [1.025, 9.971, 6.64], [6.578, 4.804, 12.586], [6.66, 10.376, 8.876], [6.28, 5.552, 6.712], [3.852, 8.416, 7.68], [5.303, 1.534, 5.624], [3.381, 3.003, 6.472], [5.571, 2.79, 8.05], [1.128, 8.597, 5.812], [9.633, 2.058, 13.184], [5.718, 0.02, 6.071], [2.946, 6.941, 5.721], [8.031, 0.035, 20.604], [6.594, 0.501, 16.679], [6.438, 9.25, 22.683], [1.325, 10.281, 20.866], [9.726, 5.399, 18.579], [6.435, 4.003, 22.684], [0.266, 0.443, 18.414], [8.188, 3.677, 24.495], [8.188, 8.929, 24.496], [4.686, 5.118, 22.977], [2.935, 0.53, 19.218], [1.048, 5.33, 20.835], [9.927, 6.496, 20.317], [9.936, 9.252, 22.679], [1.194, 1.235, 24.442], [8.186, 10.366, 22.969], [2.658, 10.435, 15.199], [9.405, 5.167, 16.427], [5.987, 4.2, 17.056], [9.94, 1.277, 22.488], [4.688, 1.235, 24.442], [2.934, 4.004, 22.684], [2.082, 8.714, 16.024], [4.347, 0.135, 16.452], [4.688, 10.365, 22.97], [2.969, 8.499, 18.534], [1.185, 3.675, 24.502], [5.991, 2.382, 15.911], [10.123, 2.527, 19.951], [6.437, 6.528, 22.493], [2.936, 7.781, 24.074], [2.543, 5.936, 18.059], [2.936, 2.528, 24.069], [6.313, 6.505, 20.326], [9.937, 2.531, 24.07], [2.044, 1.472, 16.6], [10.354, 1.326, 16.625], [1.182, 8.928, 24.496], [1.187, 5.116, 22.977], [1.355, 7.602, 17.535], [5.657, 1.225, 18.443], [2.939, 1.281, 22.482], [8.221, 5.158, 20.787], [3.206, 9.34, 20.298], [4.683, 3.675, 24.498], [8.656, 3.745, 19.398], [3.75, 1.61, 17.786], [9.94, 4.0, 22.683], [8.18, 1.238, 24.44], [8.12, 7.58, 20.018], [1.193, 6.488, 24.446], [1.186, 10.368, 22.969], [9.915, 8.54, 17.049], [2.941, 6.531, 22.49], [2.935, 9.256, 22.687], [9.936, 6.527, 22.492], [8.189, 6.487, 24.448], [4.986, 7.95, 19.99], [6.425, 1.086, 20.372], [6.435, 1.278, 22.484], [4.688, 8.925, 24.496], [6.438, 7.779, 24.074], [7.941, 3.983, 17.463], [9.008, 4.468, 14.463], [9.937, 7.783, 24.072], [4.846, 5.176, 20.844], [0.334, 7.964, 19.355], [6.435, 2.53, 24.067], [8.189, 5.117, 22.975], [4.687, 6.485, 24.452], [6.702, 9.287, 17.834], [6.999, 2.902, 19.957], [7.684, 9.766, 15.312], [2.926, 4.839, 19.913], [5.96, 5.969, 18.299], [2.09, 1.496, 13.878], [1.096, 1.373, 19.785], [5.0, 7.946, 17.777], [3.263, 3.398, 12.285], [2.071, 4.255, 16.645], [10.433, 10.379, 15.237], [8.465, 1.0, 17.279], [4.111, 3.627, 17.632], [9.231, 8.816, 15.307], [5.953, 5.055, 15.325], [4.763, 10.443, 20.882], [8.8, 9.313, 18.896], [0.7, 6.011, 16.27], [3.149, 3.746, 14.766], [5.375, 3.31, 13.853], [0.014, 3.326, 16.536], [7.192, 6.388, 14.041], [8.474, 6.894, 15.751], [5.753, 7.895, 14.176]]}, "structure_after_r2SCAN": {"cell_angstrom": [10.5, 10.5, 30.0], "elements": "O Si O Si O O O O O O Si O Si O O O O Si O Si O O O Si O O Si O O O O Si Si Si O O Si O Si O O O O O O O Si Si Si O Si O Si Si O Si O O O O Si O Si Si O O O O O O Si O O Hf O O O O O O O Hf O O Hf O O Hf Hf Hf Hf O O O O O Hf O O O O O Hf O Hf Hf Hf O Hf O Hf Hf O O O Hf O Hf Hf O O O O Hf O O O O O O Hf O O Hf O O Hf O O Hf Hf O O O O Sm O O Ta Sm O Sm O O O Ta O O Sm O O Sm O Sm O O", "tags": "1000110001011011010110111001100111110001110011100010011110000100000001001121121222111222111222112121122121211221121121122122122221122211211222111111111111111111111111", "positions_angstrom": [[1.583, 3.684, 10.075], [8.499, 0.38, 6.721], [6.005, 5.307, 8.313], [9.253, 5.872, 7.256], [6.228, 1.675, 12.73], [6.996, 3.795, 10.172], [2.183, 1.842, 8.502], [8.112, 10.235, 8.164], [0.698, 2.908, 6.581], [6.152, 9.539, 12.275], [9.8, 2.844, 7.428], [9.453, 8.324, 10.633], [0.999, 2.218, 9.605], [5.594, 0.103, 7.694], [0.895, 4.071, 13.113], [8.371, 0.564, 11.562], [1.512, 9.627, 8.17], [4.865, 8.928, 13.135], [10.091, 1.973, 8.765], [8.23, 7.645, 9.753], [4.307, 4.1, 9.906], [7.318, 10.379, 5.709], [6.257, 0.696, 10.183], [2.943, 4.292, 10.74], [3.805, 10.081, 13.396], [7.854, 5.862, 6.423], [1.434, 7.113, 6.406], [0.002, 10.03, 12.447], [2.867, 8.357, 10.099], [1.994, 0.681, 6.141], [9.397, 4.352, 7.794], [10.304, 8.476, 11.993], [9.876, 0.972, 12.015], [2.25, 3.197, 13.404], [9.466, 7.877, 13.264], [4.046, 7.739, 12.314], [5.011, 2.874, 6.506], [5.503, 6.865, 6.206], [4.252, 7.87, 6.213], [7.7, 6.395, 10.706], [1.271, 7.786, 12.024], [0.53, 1.474, 10.963], [9.069, 6.907, 8.519], [4.816, 9.271, 5.498], [6.985, 8.688, 9.474], [2.728, 5.859, 11.033], [7.632, 4.85, 11.241], [2.5, 8.381, 8.562], [2.096, 2.129, 6.897], [8.59, 2.023, 6.698], [2.738, 7.428, 11.418], [5.71, 4.23, 5.925], [5.738, 3.947, 9.189], [9.784, 3.814, 13.071], [9.111, 4.297, 11.653], [6.736, 0.512, 11.772], [1.957, 3.423, 18.78], [1.685, 7.072, 8.026], [0.053, 6.23, 6.288], [9.991, 10.393, 6.415], [1.025, 9.971, 6.64], [6.646, 4.912, 12.521], [6.66, 10.376, 8.876], [6.28, 5.552, 6.712], [3.852, 8.416, 7.68], [5.303, 1.534, 5.624], [3.381, 3.003, 6.472], [5.571, 2.79, 8.05], [1.128, 8.597, 5.812], [9.657, 2.157, 13.149], [5.718, 0.02, 6.071], [2.946, 6.941, 5.721], [8.137, 0.501, 20.262], [6.793, 0.546, 16.281], [6.629, 9.728, 22.355], [1.498, 10.755, 20.516], [9.896, 5.665, 18.282], [6.627, 4.481, 22.357], [0.46, 0.8, 18.019], [8.38, 4.155, 24.168], [8.379, 9.406, 24.168], [4.877, 5.595, 22.65], [3.138, 1.133, 18.901], [1.222, 5.774, 20.527], [10.068, 6.83, 20.021], [10.128, 9.729, 22.352], [1.386, 1.713, 24.115], [8.378, 10.844, 22.642], [2.672, 10.575, 14.921], [9.562, 5.411, 16.124], [6.13, 4.478, 17.065], [10.131, 1.754, 22.161], [4.88, 1.713, 24.114], [3.126, 4.482, 22.357], [2.381, 8.764, 15.691], [4.533, 0.151, 16.03], [4.88, 10.843, 22.643], [2.978, 9.053, 18.193], [1.376, 4.153, 24.175], [5.878, 2.514, 15.895], [10.009, 2.719, 19.578], [6.628, 7.005, 22.165], [3.128, 8.259, 23.747], [2.907, 6.407, 17.702], [3.128, 3.006, 23.742], [6.392, 7.06, 19.972], [10.129, 3.008, 23.743], [2.295, 1.67, 16.297], [10.544, 1.564, 16.215], [1.374, 9.406, 24.169], [1.378, 5.593, 22.65], [1.507, 7.891, 17.277], [5.893, 1.132, 18.125], [3.131, 1.759, 22.155], [8.396, 5.498, 20.483], [3.375, 9.87, 19.935], [4.874, 4.153, 24.171], [8.74, 4.122, 19.079], [4.119, 1.774, 17.292], [10.132, 4.478, 22.356], [8.371, 1.716, 24.112], [8.258, 7.942, 19.734], [1.384, 6.965, 24.119], [1.377, 10.845, 22.642], [10.109, 8.757, 16.716], [3.133, 7.009, 22.163], [3.127, 9.733, 22.36], [10.128, 7.005, 22.165], [8.38, 6.965, 24.12], [5.018, 8.407, 19.601], [6.546, 1.548, 20.026], [6.627, 1.755, 22.156], [4.88, 9.402, 24.168], [6.629, 8.257, 23.747], [8.126, 4.28, 17.103], [9.041, 4.659, 14.23], [10.129, 8.261, 23.744], [5.095, 5.628, 20.567], [0.449, 8.298, 19.054], [6.626, 3.008, 23.74], [8.38, 5.595, 22.648], [4.879, 6.962, 24.124], [6.897, 9.36, 17.281], [6.894, 3.374, 19.238], [7.975, 9.921, 14.817], [3.162, 5.236, 19.644], [6.07, 6.292, 18.026], [2.013, 1.656, 13.668], [1.173, 1.823, 19.407], [4.876, 8.24, 17.114], [3.261, 3.463, 12.113], [2.216, 4.478, 16.526], [10.823, 10.479, 14.988], [8.65, 1.152, 16.782], [4.266, 3.807, 17.6], [9.493, 8.952, 14.962], [6.011, 5.236, 15.254], [4.951, 10.921, 20.57], [8.977, 9.686, 18.574], [0.847, 6.271, 16.047], [3.184, 3.878, 14.561], [5.406, 3.425, 13.806], [0.154, 3.546, 16.146], [7.122, 6.696, 13.911], [8.613, 7.131, 15.509], [5.486, 8.174, 14.437]]}, "notes_on_the_results": {"known_limit": "Where our DFT code holds a lanthanide's 4f shell in the core, it uses pslibrary's PAW files with an added f projector. That projector was set by agreement with VASP, so a repeat in VASP isn't wholly independent. "}, "run_times": ["melt and quench of 2 cells with the learned potential PET-MAD, 64 runs (166 atoms): 3,091 to 5,809 s each on 4 vCPUs (AMD EPYC, Intel Xeon).", "r²SCAN relaxation in our DFT code, 128 runs (166 atoms): 147 to 1,119 s each on 16 vCPUs (AMD EPYC, Intel Xeon).", "HSE06 single point in our DFT code, 4 runs (166 atoms): 480 to 665 s each on 16 vCPUs (AMD EPYC)."]}